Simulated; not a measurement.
{"material": "amorphous Y₀.₆Ga₀.₄O₁.₅ on Ge", "family": "amorphous insulators on silicon, germanium and other cubic channels", "design": {"channel": "Ge", "host": "Y", "guest": "Ga", "share": 0.4, "nitrogen": 0}, "what": "one cell of amorphous Y₀.₆Ga₀.₄O₁.₅", "formula": "Ga17Y25O63", "method": "Quenched from the melt with the learned potential PET-MAD, which also gave the vibrations, and relaxed with its cell in r²SCAN (our DFT code). The gap with vibrations is from one snapshot, so its difference from the gap at rest is noisy. A gap is at Γ. It passes over one filled level for every 20 anions, and up to as many empty ones that are spread over fewer than ten atoms. The optical permittivity is from r²SCAN in VASP.", "check_against_measurements": {"summary": "This method failed its check, against internal photoemission from one group on 12 channels and photoemission from seven groups on silicon. Between channels, a change in the insulator's conduction edge over the channel's valence edge was 0.68 eV off (root mean square), where 0.5 was allowed and predicting no change gives 0.70. A change of insulator was 0.69 eV off for electrons, against 0.64, and 0.87 for holes, against 0.92. Without silica, both were about twice as far off as predicting no change. Against internal photoemission, the conduction edges of insulators other than silica lay 0.5 eV too low on silicon, on average, and 0.5 eV too high on germanium. Barriers for holes were 0.7 eV too high on average, and Al₂O₃'s and HfO₂'s on silicon 0.9 to 2.3 eV too high. Nine of the alloy channels weren't compared, SiGe among them. The channel's gap, which the barrier for electrons subtracts, is unchecked, as are the density, the permittivity and the bonds.", "properties": {}}, "caveats": ["By our own rule, a cell is partly crystallised if its cations' strongest Bragg peak is over half a perfect crystal's. Glassy ones have 0.15 to 0.4 of it, and some lie between.", "The hybrid's gaps of these glasses can miss those of real films by about 2 eV either way. Silica's is 9.9 eV against a measured 8.9 (Afanas'ev and Stesmans, 2000)."], "quench_ps": 14.4, "partly_crystallised": false, "density_g_cm3": 5.162, "optical_permittivity_zz": 3.689, "gap_ev": {"r2scan": 3.758, "hse06": 4.791, "dielectric_dependent_pbe0": 5.724, "dielectric_dependent_pbe0_with_vibrations": 5.555}, "cations": {"Ga": {"anions_around": 4.118, "median_bond_angstrom": 1.855}, "Y": {"anions_around": 6.72, "median_bond_angstrom": 2.319}}, "largest_force_left_ev_angstrom": 0.047, "structure_from_learned_potential": {"lattice_angstrom": [[11.259, 0.0, 0.0], [0.0, 11.259, 0.0], [0.0, 0.0, 11.259]], "sites_fractional": [["Ga", 0.0676, 0.1253, 0.0528], ["O", 0.6797, 0.2041, 0.0816], ["O", 0.712, 0.9511, 0.0071], ["Ga", 0.2417, 0.3135, 0.7976], ["Y", 0.7895, 0.6121, 0.3407], ["O", 0.1717, 0.4308, 0.3192], ["O", 0.8274, 0.208, 0.3143], ["Y", 0.1593, 0.5984, 0.2254], ["O", 0.3045, 0.8801, 0.9365], ["O", 0.6068, 0.3182, 0.4908], ["O", 0.6748, 0.9614, 0.2389], ["O", 0.9924, 0.9475, 0.4857], ["O", 0.6655, 0.7642, 0.4012], ["O", 0.1583, 0.9961, 0.0924], ["Y", 0.8209, 0.0956, 0.1571], ["Ga", 0.2027, 0.7153, 0.6342], ["Y", 0.8981, 0.5825, 0.0533], ["O", 0.884, 0.729, 0.4693], ["Ga", 0.6225, 0.7268, 0.5509], ["Y", 0.7066, 0.3668, 0.9464], ["O", 0.8971, 0.3468, 0.8906], ["Ga", 0.1687, 0.3558, 0.0345], ["Y", 0.9565, 0.1896, 0.7957], ["Y", 0.2036, 0.221, 0.3068], ["O", 0.8359, 0.2257, 0.6375], ["O", 0.0542, 0.2828, 0.4349], ["O", 0.7552, 0.5551, 0.922], ["Y", 0.4451, 0.4016, 0.4124], ["O", 0.7928, 0.4296, 0.1444], ["O", 0.2807, 0.4147, 0.927], ["O", 0.0869, 0.1035, 0.6527], ["O", 0.1309, 0.2202, 0.9348], ["Ga", 0.5201, 0.0234, 0.2631], ["Ga", 0.6987, 0.6445, 0.8012], ["O", 0.458, 0.7357, 0.5409], ["Y", 0.8097, 0.8915, 0.3901], ["O", 0.0664, 0.4589, 0.0968], ["O", 0.298, 0.6842, 0.7641], ["O", 0.8106, 0.764, 0.7859], ["Y", 0.9657, 0.3824, 0.2733], ["Ga", 0.0475, 0.8825, 0.1509], ["O", 0.0974, 0.3486, 0.7275], ["Ga", 0.1382, 0.8992, 0.4052], ["Y", 0.5343, 0.5902, 0.168], ["Y", 0.7451, 0.4065, 0.6014], ["Y", 0.7031, 0.0355, 0.6887], ["O", 0.3306, 0.533, 0.4877], ["Ga", 0.6116, 0.0988, 0.9676], ["O", 0.8237, 0.4323, 0.412], ["O", 0.7393, 0.0491, 0.4929], ["Y", 0.499, 0.2365, 0.7567], ["Y", 0.3355, 0.833, 0.1377], ["Ga", 0.6622, 0.8389, 0.1246], ["Y", 0.9251, 0.1578, 0.4818], ["O", 0.4262, 0.0177, 0.1312], ["O", 0.6069, 0.5231, 0.3345], ["O", 0.4756, 0.2264, 0.96], ["O", 0.3612, 0.3813, 0.7023], ["O", 0.9209, 0.9412, 0.2313], ["O", 0.5075, 0.0169, 0.8653], ["O", 0.3455, 0.935, 0.643], ["O", 0.5235, 0.1094, 0.6033], ["O", 0.2381, 0.676, 0.0659], ["O", 0.2807, 0.2628, 0.1181], ["O", 0.9302, 0.076, 0.9796], ["O", 0.5541, 0.1716, 0.3205], ["O", 0.1992, 0.0486, 0.406], ["O", 0.4432, 0.9465, 0.3838], ["Y", 0.8702, 0.8936, 0.9117], ["O", 0.0799, 0.8143, 0.7111], ["O", 0.226, 0.7794, 0.4836], ["Y", 0.6796, 0.3372, 0.2768], ["Y", 0.4338, 0.521, 0.8241], ["O", 0.7415, 0.6978, 0.1539], ["O", 0.0348, 0.2104, 0.1852], ["Y", 0.3315, 0.077, 0.968], ["O", 0.4726, 0.3855, 0.2189], ["O", 0.5149, 0.7762, 0.102], ["O", 0.1053, 0.5915, 0.6007], ["O", 0.3095, 0.1632, 0.7786], ["O", 0.5434, 0.6826, 0.8224], ["O", 0.6015, 0.8738, 0.6377], ["O", 0.3643, 0.6661, 0.2686], ["Ga", 0.4663, 0.9083, 0.5364], ["Y", 0.4378, 0.8436, 0.7963], ["O", 0.8908, 0.9949, 0.7419], ["O", 0.9641, 0.5924, 0.2466], ["Y", 0.1704, 0.4222, 0.5298], ["O", 0.6034, 0.4034, 0.7705], ["Ga", 0.4255, 0.3405, 0.0689], ["O", 0.9963, 0.7925, 0.0227], ["Ga", 0.9881, 0.4541, 0.8035], ["Ga", 0.356, 0.6817, 0.4283], ["Y", 0.2756, 0.1069, 0.5854], ["Ga", 0.609, 0.1543, 0.4708], ["O", 0.6997, 0.6099, 0.631], ["O", 0.3083, 0.2693, 0.4694], ["O", 0.0227, 0.5915, 0.879], ["O", 0.6889, 0.1696, 0.8343], ["Ga", 0.0239, 0.9542, 0.6498], ["O", 0.1479, 0.8155, 0.2621], ["O", 0.8975, 0.4888, 0.6759], ["Y", 0.9269, 0.6726, 0.6424], ["Y", 0.1606, 0.7283, 0.9058], ["O", 0.5115, 0.4721, 0.0048]]}, "structure_after_r2scan": {"lattice_angstrom": [[11.369, 0.269, 0.211], [0.269, 11.394, 0.031], [0.211, 0.031, 10.976]], "sites_fractional": [["Ga", 0.056, 0.1374, 0.0554], ["O", 0.6662, 0.2242, 0.0971], ["O", 0.7065, 0.9719, 0.0224], ["Ga", 0.2655, 0.3244, 0.7681], ["Y", 0.789, 0.6244, 0.3165], ["O", 0.1541, 0.4341, 0.3101], ["O", 0.7864, 0.1937, 0.3443], ["Y", 0.159, 0.6006, 0.214], ["O", 0.3047, 0.889, 0.9457], ["O", 0.6206, 0.3315, 0.482], ["O", 0.6679, 0.9675, 0.254], ["O", 0.9961, 0.9241, 0.4993], ["O", 0.6671, 0.7685, 0.3907], ["O", 0.1623, 0.0211, 0.1118], ["Y", 0.8027, 0.1, 0.168], ["Ga", 0.1976, 0.7187, 0.6385], ["Y", 0.903, 0.5757, 0.0354], ["O", 0.8752, 0.7195, 0.4696], ["Ga", 0.6258, 0.72, 0.5426], ["Y", 0.7118, 0.372, 0.9487], ["O", 0.9024, 0.3539, 0.8796], ["Ga", 0.1858, 0.3574, 0.0189], ["Y", 0.918, 0.1787, 0.7989], ["Y", 0.1877, 0.2164, 0.3049], ["O", 0.8429, 0.2352, 0.627], ["O", 0.0348, 0.2854, 0.4274], ["O", 0.7513, 0.5579, 0.9195], ["Y", 0.4305, 0.3526, 0.4542], ["O", 0.8114, 0.4259, 0.1319], ["O", 0.2844, 0.4205, 0.9002], ["O", 0.066, 0.0952, 0.6642], ["O", 0.1417, 0.2181, 0.9422], ["Ga", 0.5087, 0.0272, 0.278], ["Ga", 0.6899, 0.6584, 0.8095], ["O", 0.4627, 0.7068, 0.5285], ["Y", 0.8161, 0.8869, 0.3938], ["O", 0.0797, 0.4653, 0.0781], ["O", 0.303, 0.6863, 0.758], ["O", 0.7885, 0.7822, 0.792], ["Y", 0.9649, 0.3953, 0.2634], ["Ga", 0.0562, 0.9035, 0.1554], ["O", 0.1202, 0.3561, 0.7111], ["Ga", 0.142, 0.8937, 0.4118], ["Y", 0.491, 0.5868, 0.1527], ["Y", 0.7548, 0.4108, 0.5958], ["Y", 0.6876, 0.997, 0.7036], ["O", 0.3156, 0.5079, 0.4833], ["Ga", 0.6112, 0.1025, 0.9729], ["O", 0.8161, 0.4495, 0.3963], ["O", 0.7639, 0.0289, 0.5135], ["Y", 0.5196, 0.2323, 0.7589], ["Y", 0.3416, 0.8434, 0.1535], ["Ga", 0.6587, 0.8478, 0.1341], ["Y", 0.935, 0.1416, 0.4816], ["O", 0.4287, 0.0226, 0.1343], ["O", 0.6235, 0.5497, 0.2724], ["O", 0.4759, 0.2103, 0.9683], ["O", 0.3987, 0.3751, 0.6793], ["O", 0.9261, 0.96, 0.2417], ["O", 0.5291, 0.0115, 0.8507], ["O", 0.3433, 0.9375, 0.6394], ["O", 0.5693, 0.1259, 0.61], ["O", 0.2735, 0.6643, 0.0587], ["O", 0.2883, 0.2705, 0.1213], ["O", 0.9258, 0.0752, 0.9922], ["O", 0.5269, 0.1617, 0.3606], ["O", 0.1764, 0.0492, 0.4124], ["O", 0.4196, 0.918, 0.3605], ["Y", 0.8659, 0.8818, 0.9402], ["O", 0.0789, 0.8115, 0.7283], ["O", 0.2431, 0.7833, 0.4894], ["Y", 0.6745, 0.3617, 0.2755], ["Y", 0.4454, 0.5152, 0.818], ["O", 0.7908, 0.7499, 0.1099], ["O", 0.0154, 0.215, 0.1949], ["Y", 0.3221, 0.0865, 0.9745], ["O", 0.4709, 0.3806, 0.2459], ["O", 0.5226, 0.7753, 0.1158], ["O", 0.103, 0.6105, 0.5841], ["O", 0.3215, 0.1692, 0.7729], ["O", 0.5328, 0.6821, 0.8375], ["O", 0.5784, 0.8623, 0.6228], ["O", 0.3468, 0.6628, 0.2721], ["Ga", 0.4392, 0.8744, 0.5172], ["Y", 0.4343, 0.848, 0.7982], ["O", 0.879, 0.986, 0.761], ["O", 0.9651, 0.5996, 0.2283], ["Y", 0.1348, 0.4303, 0.5162], ["O", 0.6156, 0.4024, 0.7706], ["Ga", 0.447, 0.3189, 0.0947], ["O", 0.0284, 0.8114, 0.0233], ["Ga", 0.9988, 0.4497, 0.7883], ["Ga", 0.3497, 0.6523, 0.4339], ["Y", 0.2502, 0.1026, 0.5978], ["Ga", 0.6547, 0.1601, 0.4655], ["O", 0.7039, 0.6131, 0.6391], ["O", 0.2725, 0.2585, 0.4806], ["O", 0.0187, 0.5951, 0.859], ["O", 0.7062, 0.171, 0.8459], ["Ga", 0.0114, 0.9456, 0.6663], ["O", 0.1504, 0.8182, 0.2615], ["O", 0.9226, 0.4827, 0.6462], ["Y", 0.9232, 0.6724, 0.6463], ["Y", 0.172, 0.7221, 0.911], ["O", 0.5094, 0.4491, 0.0066]]}, "run_times": ["r²SCAN and HSE06 on the channel's crystal in our DFT code (8 atoms): 44 s on 16 vCPUs (Intel Xeon).", "melt, quench and vibrations of the glass with PET-MAD, 6 runs (105 atoms): 2,072 to 2,583 s each on 4 vCPUs (AMD EPYC).", "r²SCAN relaxation of the glass in our DFT code, 6 runs (105 atoms): 153 to 570 s each on 16 vCPUs (AMD EPYC, Intel Xeon).", "levels of the glass in our DFT code, once with HSE06 and twice with dielectric-dependent PBE0, 6 runs (105 atoms): 259 to 563 s each on 16 vCPUs (AMD EPYC, Intel Xeon).", "melt and quench of the insulator on the channel with PET-MAD, 10 runs (234 atoms): 1,064 to 2,291 s each on 16 vCPUs (AMD EPYC).", "r²SCAN relaxation of the stack in our DFT code, 10 runs (234 atoms): 254 to 407 s each on 16 vCPUs (AMD EPYC, Intel Xeon)."]}